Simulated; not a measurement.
{"formula": "GaAl3P4", "space_group": "P-43m", "property": "a dopant's or impurity's charge states, levels and formation energy", "of": {"defect": "Sr on Al's site"}, "series": ["Guests on Al's site in GaAl3P4 (P-43m)", "Sr on Al's site in different crystals"], "results": {"r²SCAN": {"method": {"name": "r²SCAN supercell at one k-point, searched from several starting structures in PBEsol, corrected for its size, and set against HSE06's band edges, with the energies of the states that are stable or nearly so from a larger supercell of 96 atoms", "program": "VASP 6.6.1 for the supercells and the alignment of the band edges, and our DFT code for the host's permittivities, gap in HSE06 and competing phases, with our own scripts for the search, the relaxations and the size correction", "known_error": "As it's run here, 23 levels of single acceptors were 0.20 eV from measured ones on average, or 48% of their mean depth, and mostly too deep. It gave no value for 1 more, which may be the harder ones. The tests of the method as it's run here weren't blind: the calculation, and our rules for which values count, were refined after results on those cases had been seen, though nothing was fitted to them. With earlier builds and no larger supercell, a blind test missed our pass mark on 15 acceptors, whose depths were 0.20 eV from measured ones on average (75% of the mean depth), and mostly too large. Localised holes have come out as much as 0.8 eV too deep, which for Zn in Ga₂O₃ was 108% of the measured depth. Formation energies were checked only for 8 interstitial 3d metals in Si, and were 0.43 eV (16%) from measured ones on average, and mostly too low.", "formation_energies": "They are VASP's, all shifted by under 0.01 eV, which is our DFT code's difference from it on single points at a charge of −1, each with its own elements. That is because VASP's PAW files here are lighter."}, "values": {"host_band_gap_in_HSE06_eV": 2.31, "stable_charges": [1, 0, -1], "transition_levels": [{"charges": "+1/0", "above_valence_band_eV": null, "below_conduction_band_eV": null}, {"charges": "0/-1", "rests_on": "the carrier's orbital in the distorted cell without it, which avoids self-interaction", "above_valence_band_eV": 0.83, "below_conduction_band_eV": 1.47, "kind": "hole localised at the defect"}], "formation_energy_with_fermi_level_at_valence_band_top_eV": {"+2": 3.44, "+1": 3.19, "0": 3.46, "-1": 4.29}, "formation_energy_with_fermi_level_in_mid_gap_eV": 3.14, "growth_for_these_energies": {"favours_the_defect": "most", "chemical_potentials_from_elements_at_0_K_eV": {"Sr": -2.39, "Al": -1.25}, "in_equilibrium_with": ["solid AlP from the Materials Project", "solid SrP₃ from the Materials Project", "solid Sr₃Al₂P₄ from the Materials Project"]}, "unpaired_electrons": {"+1": 2, "0": 1, "-1": 0}, "capture_of_a_carrier": {"charge_before": 0, "captures": "electron", "zero_phonon_line_eV": 1.47, "relaxation_energy_eV": 0.22, "mean_phonon_energy_meV": 32, "huang_rhys_factor": 7.0, "classical_barrier_to_nonradiative_capture_eV": 1.74, "emission_peak_if_radiative_eV": 1.25, "emission_width_at_300_K_eV": 0.27}}, "bader_charges": {"method": "Bader's partition of r²SCAN's density in our DFT code, on VASP's structures and spins, in units of e. They are usually much smaller than formal charges.", "by_the_cell's_charge": {"+1": {"guest": 1.44, "atom_that_it_replaces": 2.21, "nearest_neighbours": [{"element": "P", "count": 4, "mean_charge": -1.61, "in_the_perfect_crystal": -1.89}]}, "−1": {"guest": 1.4, "atom_that_it_replaces": 2.21, "nearest_neighbours": [{"element": "P", "count": 4, "mean_charge": -1.83, "in_the_perfect_crystal": -1.89}]}}}, "second_code": {"method": "Our DFT code repeated the stable states in r²SCAN as single points on VASP's structures and spins, with its own PAW files and its own energies of the elements. It then searched each for a lower electronic state, with the spin free and the atoms held. The structures, the band edges, any change in a larger supercell and any hydrogen-like estimate are taken from the first calculation, so those aren't checked. For a localised carrier only the closed shell at its structure was repeated, since its energy is taken from that.", "levels_above_valence_band": {"(0/−1)": {"VASP_eV": 0.83, "dft_eV": 0.83, "difference_as_percent_of_the_gap": -0.3}}, "formation_energy_from_the_elements_in_mid_gap": {"VASP_eV": 2.0, "dft_eV": 2.0, "difference_as_percent": 0.3}, "search_by_charge": {"+1": "It found no state more than 0.05 eV lower.", "−1": "It found no state more than 0.05 eV lower."}}}, "HSE06": {"method": {"name": "HSE06 supercell at one k-point, with the atoms relaxed from where r²SCAN left them after a search in PBEsol, and corrected for its size, with r²SCAN's changes of energy in a larger supercell of 96 atoms", "program": "Our DFT code, after the semilocal runs in VASP 6.6.1, with our own scripts for the search, the relaxations and the size correction", "known_error": "As it's run here, 22 levels of single acceptors were 0.12 eV from measured ones on average, or 29% of their mean depth. It gave no value for 2 more, which may be the harder ones. The tests of the method as it's run here weren't blind: the calculation, and our rules for which values count, were refined after results on those cases had been seen, though nothing was fitted to them. It usually binds a localised hole less deeply than the study in r²SCAN does."}, "values": {"host_band_gap_eV": 2.31, "stable_charges": [1, 0, -1], "transition_levels": [{"charges": "+1/0", "above_valence_band_eV": 0.19, "below_conduction_band_eV": 2.11}, {"charges": "0/-1", "above_valence_band_eV": 0.68, "below_conduction_band_eV": 1.63}], "capture_of_a_carrier": {"charge_before": 0, "captures": "electron", "zero_phonon_line_eV": 1.63, "relaxation_energy_eV": 0.25, "mean_phonon_energy_meV": 33, "huang_rhys_factor": null, "classical_barrier_to_nonradiative_capture_eV": 1.93, "emission_peak_if_radiative_eV": 1.38, "emission_width_at_300_K_eV": 0.28}}}, "DD-RSH-CAM": {"method": {"name": "DD-RSH-CAM supercell at one k-point, with the atoms relaxed from where r²SCAN left them after a search in PBEsol, and corrected for its size, with r²SCAN's changes of energy in a larger supercell of 96 atoms", "program": "Our DFT code, after the semilocal runs in VASP 6.6.1, with our own scripts for the search, the relaxations and the size correction", "known_error": "As it's run here, 20 levels of single acceptors were 0.53 eV from measured ones on average, or 122% of their mean depth, and mostly too deep. We count that as a miss. It gave no value for 4 more, which may be the harder ones. The tests of the method as it's run here weren't blind: the calculation, and our rules for which values count, were refined after results on those cases had been seen, though nothing was fitted to them. Localised holes have come out over 1 eV too deep, which for Li in MgO is over 150% of the measured depth."}, "values": {"host_band_gap_eV": 2.46, "stable_charges": [1, 0, -1], "transition_levels": [{"charges": "+1/0", "above_valence_band_eV": 0.31, "below_conduction_band_eV": 2.15}, {"charges": "0/-1", "above_valence_band_eV": 0.8, "below_conduction_band_eV": 1.66}], "capture_of_a_carrier": {"charge_before": 0, "captures": "electron", "zero_phonon_line_eV": 1.66, "relaxation_energy_eV": 0.24, "mean_phonon_energy_meV": 33, "huang_rhys_factor": null, "classical_barrier_to_nonradiative_capture_eV": 2.07, "emission_peak_if_radiative_eV": 1.42, "emission_width_at_300_K_eV": 0.28}}}}, "agreement": "The functionals r²SCAN, HSE06 and DD-RSH-CAM agree that this defect can turn positive (a donor level) or negative (an acceptor level), and that it is stable at a charge of +1, 0 and −1. A level counts here however deep it is, and needn't dope the crystal. Of the levels that can be compared, (0/−1) differs most: r²SCAN, HSE06 and DD-RSH-CAM put it 36%, 29% and 33% of the way up their gaps, and differ by 7% of the gap. Levels that aren't settled in r²SCAN are left out of this comparison, and may differ more. These results aren't independent: the hybrids start from r²SCAN's structures and spins, or from each other's, and try no other charge, and r²SCAN takes HSE06's band edges.", "formation_energy_from_the_elements_in_mid_gap": {"about": "The guest comes from its element at 0 K, and any atom that it replaces returns to its own, so no compound limits their chemical potentials. The Fermi level is in the middle of HSE06's gap, and each method has its own lowest charge there. The elements have r²SCAN's structures and magnetic orders in each method, but for weak moments and moves worth under 0.05 eV, and any change that r²SCAN found in a larger supercell is added in each. Unless it's noted otherwise, the r²SCAN and rev-vdW-DF2 values are VASP's, shifted by our DFT code's difference from it on single points in r²SCAN. The HSE06 value comes from the same code and supercells as its levels, with no dispersion forces. The rev-vdW-DF2 value comes from single points in VASP on r²SCAN's structures and spins, at each charge within 0.5 eV of the lowest in r²SCAN. HSE06's and rev-vdW-DF2's formation energies haven't been checked against measurements.", "r²SCAN": {"program": "VASP, shifted towards our DFT code", "charge": -1, "energy_eV": 2.0}, "HSE06": {"program": "our DFT code", "charge": -1, "energy_eV": 2.08, "by_charge_with_fermi_level_at_valence_band_top_eV": {"+1": 2.36, "0": 2.55, "−1": 3.23}}, "rev-vdW-DF2": {"program": "VASP, shifted towards our DFT code", "charge": -1, "energy_eV": 2.02}, "agreement": {"on_the_sign": "they agree", "spread_eV": 0.08, "spread_as_percent_of_the_mean_size": 4}}, "explaining_quantities": {"about": "These are for the first supercell, and the charges that came out stable, except those whose energy is only an estimate. Each functional relaxes from the last one's structure, and stops once it's predicted to gain under 8 meV more (16 in r²SCAN, after its first step), so distances may be a few hundredths of an Å off its own minimum, or still the last one's. One k-point can split bonds that should be equal, by as much as 6% for a soft centre in a narrow gap, and so a splitting of that size doesn't show a real distortion. A guest's move off its site may be false too. Orbitals are Kohn–Sham ones at the supercell's one k-point, which misses the band edges, and count from that functional's own valence-band top with no correction for the cell's charge, so they aren't transition levels. The nearest atoms needn't all be bonded.", "host_band_edges_on_r²SCAN's_structure_with_the_mean_potentials_aligned": {"r²SCAN": {"valence_band_top_eV": 0.0, "conduction_band_bottom_eV": 1.94}, "HSE06": {"valence_band_top_eV": -0.29, "conduction_band_bottom_eV": 2.02}}, "host_static_permittivity_in_r²SCAN_principal_values": [10.0, 10.0, 10.0], "r²SCAN": {"moments_and_shares": "within VASP's atomic spheres", "nearest_atoms_of_the_replaced_atom_Å": {"P": [2.37, 2.37, 2.37, 2.37]}, "by_charge": {"+1": {"nearest_atoms_Å": {"P": [2.81, 2.82, 2.82, 2.86]}, "guest_off_its_site_Å": 0.48, "largest_move_of_a_host_atom_Å": 0.7, "the_cell's_moment_μB": 2, "moment_on_the_guest_μB": 0.13, "highest_filled_orbital": {"eV": -0.24, "percent_on_the_guest": 13}, "lowest_empty_orbital": {"eV": 0.3, "percent_on_the_guest": 15}}, "0": {"nearest_atoms_Å": {"P": [2.78, 2.79, 2.8, 2.81]}, "guest_off_its_site_Å": 0.39, "largest_move_of_a_host_atom_Å": 0.8, "percent_of_the_trapped_carrier_on_the_guest": 13}, "-1": {"no_atom_moved_in_this_functional": true, "nearest_atoms_Å": {"P": [2.76, 2.77, 2.78, 2.78]}, "guest_off_its_site_Å": 0.09, "largest_move_of_a_host_atom_Å": 0.45, "the_cell's_moment_μB": 0, "highest_filled_orbital": {"eV": 0.19, "percent_on_the_guest": 12}, "lowest_empty_orbital": {"eV": 2.34, "percent_on_the_guest": 2}}}}, "HSE06": {"moments_and_shares": "Hirshfeld's and Voronoi's, in our DFT code", "nearest_atoms_of_the_replaced_atom_Å": {"P": [2.37, 2.37, 2.37, 2.37]}, "by_charge": {"+1": {"nearest_atoms_Å": {"P": [2.82, 2.83, 2.83, 2.83]}, "guest_off_its_site_Å": 0.49, "largest_move_of_a_host_atom_Å": 0.71, "the_cell's_moment_μB": 2, "moment_on_the_guest_μB": 0.18, "highest_filled_orbital": {"eV": -0.32, "percent_on_the_guest": 7}, "lowest_empty_orbital": {"eV": 0.68, "percent_on_the_guest": 9}}, "0": {"nearest_atoms_Å": {"P": [2.78, 2.79, 2.79, 2.8]}, "guest_off_its_site_Å": 0.41, "largest_move_of_a_host_atom_Å": 0.83, "the_cell's_moment_μB": 1, "moment_on_the_guest_μB": 0.08, "highest_filled_orbital": {"eV": -0.05, "percent_on_the_guest": 7}, "lowest_empty_orbital": {"eV": 0.89, "percent_on_the_guest": 7}}, "-1": {"no_atom_moved_in_this_functional": true, "nearest_atoms_Å": {"P": [2.76, 2.77, 2.78, 2.78]}, "guest_off_its_site_Å": 0.09, "largest_move_of_a_host_atom_Å": 0.45, "the_cell's_moment_μB": 0, "highest_filled_orbital": {"eV": 0.11, "percent_on_the_guest": 7}, "lowest_empty_orbital": {"eV": 2.75, "percent_on_the_guest": 2}}}}, "DD-RSH-CAM": {"moments_and_shares": "Hirshfeld's and Voronoi's, in our DFT code", "nearest_atoms_of_the_replaced_atom_Å": {"P": [2.37, 2.37, 2.37, 2.37]}, "by_charge": {"+1": {"nearest_atoms_Å": {"P": [2.83, 2.82, 2.83, 2.83]}, "guest_off_its_site_Å": 0.5, "largest_move_of_a_host_atom_Å": 0.72, "the_cell's_moment_μB": 2, "moment_on_the_guest_μB": 0.18, "highest_filled_orbital": {"eV": -0.31, "percent_on_the_guest": 7}, "lowest_empty_orbital": {"eV": 0.88, "percent_on_the_guest": 10}}, "0": {"nearest_atoms_Å": {"P": [2.78, 2.79, 2.79, 2.8]}, "guest_off_its_site_Å": 0.41, "largest_move_of_a_host_atom_Å": 0.84, "the_cell's_moment_μB": 1, "moment_on_the_guest_μB": 0.08, "highest_filled_orbital": {"eV": -0.04, "percent_on_the_guest": 7}, "lowest_empty_orbital": {"eV": 1.1, "percent_on_the_guest": 7}}, "-1": {"nearest_atoms_Å": {"P": [2.77, 2.77, 2.78, 2.78]}, "guest_off_its_site_Å": 0.08, "largest_move_of_a_host_atom_Å": 0.45, "the_cell's_moment_μB": 0, "highest_filled_orbital": {"eV": 0.12, "percent_on_the_guest": 7}, "lowest_empty_orbital": {"eV": 2.92, "percent_on_the_guest": 2}}}}}, "structure": {"host": {"relaxed_in": "r²SCAN", "relaxed_by": "our DFT code", "cell": {"a": 5.473}, "sites": [["Ga", "1a", 0, 0, 0], ["Al", "3c", 0, 0.5, 0.5], ["P", "4e", 0.2502, 0.2502, 0.2502]], "starting_structure": "an ordered model of a disordered alloy, made by putting other elements into a structure from the Materials Project or the Crystallography Open Database and relaxing it with the learned potential PET-OMat"}, "defect_in_r²SCAN": {"supercell_vectors_Å": [[-5.473, -5.473, 5.473], [-5.473, 5.473, 5.473], [-5.473, 0.0, -10.945]], "the_16_nearest_atoms_from_the_guest_by_charge_Å": {"+1": [["P", -1.4, -1.98, 1.42], ["P", -1.7, 1.28, -1.86], ["P", 1.87, 1.27, 1.7], ["P", 1.51, -1.91, -1.5], ["Ga", 0.06, 2.36, 2.78], ["Al", -2.78, 2.37, -0.06], ["Ga", 0.13, 2.35, -2.92], ["Al", 2.94, 2.36, -0.11], ["Al", -2.69, -0.53, 2.68], ["Al", 2.83, -0.52, -2.8], ["P", -1.27, 3.61, 1.27], ["Al", -2.74, -0.54, -2.91], ["Al", 2.91, -0.54, 2.76], ["P", 1.41, 3.62, -1.4], ["Al", -2.66, -3.24, -0.05], ["Ga", 0.07, -3.25, 2.68]], "0": [["P", 1.64, 1.57, 1.6], ["P", -1.74, 1.26, -1.77], ["P", -1.73, -1.8, 1.27], ["P", 1.28, -1.79, -1.74], ["Ga", -0.23, 2.6, 2.62], ["Al", 2.66, 2.6, -0.26], ["Al", 2.65, -0.3, 2.63], ["Al", -2.98, 2.51, -0.28], ["Al", -2.98, -0.31, 2.51], ["Ga", -0.23, 2.5, -3.01], ["Al", 2.55, -0.31, -2.99], ["Ga", -0.24, -3.05, 2.52], ["Al", 2.55, -3.04, -0.27], ["Al", -2.96, -0.25, -3.01], ["Al", -2.97, -3.05, -0.22], ["P", -1.54, 1.06, 3.84]], "-1": [["P", 1.64, 1.54, 1.6], ["P", -1.61, 1.53, -1.64], ["P", -1.56, -1.7, 1.55], ["P", 1.56, -1.68, -1.57], ["Ga", 0.02, 2.72, 2.77], ["Al", -2.79, 2.72, -0.05], ["Al", -2.77, -0.13, 2.73], ["Al", 2.81, 2.72, 0.0], ["Ga", -0.01, 2.72, -2.82], ["Al", 2.79, -0.13, -2.77], ["Al", 2.8, -0.07, 2.78], ["Al", -2.78, -0.07, -2.82], ["Ga", -0.01, -2.9, 2.78], ["Al", -2.78, -2.9, 0.01], ["Al", 2.79, -2.9, -0.05], ["Ga", 0.03, -2.9, -2.81]]}}}, "notes": {"on all the methods": ["Charges from +3 to −1 were calculated, in a supercell of 48 atoms whose images lie 9.5 Å apart. There, at one mean-value k-point, away from Γ, VASP relaxed 69 defect structures with PBEsol, and then, with r²SCAN, the best at each charge that the defect held. A relaxation stops, often at its first step in the second functional, once it is predicted to gain under 4 meV more in the first or 8 meV in the second (16 after its first step), and that gain is counted. One that runs out of steps may have up to 50 meV left. The size correction (after Kumagai and Oba) uses a static permittivity of 10.0. Of the structures in PBEsol, 32 began from random distortions, at charges of +2, +1, 0 and −1. Where PBEsol left other forms near the best there, the lowest few were relaxed in r²SCAN too. Last, six in PBEsol began from the best structure of a nearby charge. That stage, with its finds carried to nearby charges, lowered the first supercell's own state by 0.05 eV at +1. Since the first supercell's size can decide between close structures, three more of them, at charges of +1 and 0, were relaxed in r²SCAN in a larger one too. So was one that came of relaxing a winner's structure at a nearby charge in the first supercell, at a charge of +2. For the charge 0 such a structure lies 0.11 eV (5% of HSE06's gap) below the earlier choice there, and 0.03 eV below it in the first supercell. It takes that one's place in both cells. Of those, one gave no usable comparison. A structure that was replaced didn't go on to the hybrids, in which it could be the lower.", "Only the nearest neighbours are listed, so longer bonds may be left out.", "Every value leaves out spin–orbit coupling, which in r²SCAN narrows the host's gap by 0.02 eV (1%).", "The host was relaxed with its symmetry kept. On a coarser k-mesh that both codes took, VASP's gap with the supercell's PAW files differs from our DFT code's in HSE06 by +0.003 eV (+0.1%), and in DD-RSH-CAM by +0.009 eV (+0.4%).", "DD-RSH-CAM's share of exact exchange comes from the electronic permittivity in r²SCAN, and wasn't made self-consistent. Fitted to the screening in the random-phase approximation on r²SCAN's bands, its inverse range is 1.24 Å⁻¹.", "The search can still miss a lower structure. In 91 settled defects of a random sample, twelve further random starting structures at each charge that they held lowered the least energy at some Fermi level by over 0.1 eV in 11, in r²SCAN's first supercell. The median of those falls was 0.4 eV (17% of the gap), and the largest 1.9 eV. Counting unstable charges too, 27 of 424 states fell by over 0.1 eV. This record's values include no such further random structures.", "At a charge of +1, the stage with random starts replaced the search's earlier state, for a gain of under 0.5 eV. That earlier state may not have gone on to any larger supercell or hybrid, where it could be the lower. ", "To scale any error here, 0.1 eV is 4.3% of this crystal's gap in HSE06. The tests and other runs of ours that the methods' notes cite mostly used earlier builds of the programs."], "on r²SCAN": ["Aligned by the mean electrostatic potential, HSE06's valence-band top lies 0.29 eV below r²SCAN's, and its conduction-band bottom 0.08 eV above r²SCAN's, whose gap is 1.94 eV with the supercell's settings. Unless it is said below, a deep level stays put while those edges move, so its depth changes by that edge's shift.", "With r²SCAN, VASP also relaxed the states that are stable or nearly so in a larger supercell, of 96 atoms whose images lie 13.4 Å apart, and corrected them likewise. That changed their energies by +0.10 eV at +1, +0.07 eV at 0, +0.08 eV at 0 with the hole trapped and +0.13 eV at −1. One more state was run in that cell, but at a charge of +2, a carrier that was held in the first cell didn't stay localised there by our test, which can be too strict, so its energy is less sure. The results include those changes, while the structures and the relaxation that follows a capture are the first cell's. Any other charge takes the change of the nearest one that was repeated without a trapped carrier, or of that one's earlier structure where the larger cell chose another. Counting from the valence-band top, and with the structures that the larger cell chose, the first cell alone gave (+1/0) unsettled at 0.28 eV; (0/−1) at 0.78 eV. A still larger cell might move the formation energy by up to as much again, either way.", "The level (+1/0) isn't settled, since if the localised hole comes out too deep, it comes out too near the valence band. The crossing (+1/−1) doesn't depend on that, and lies 0.55 eV above the valence-band top. At the level (0/−1) the hole is localised on a single P (one with 2 Al, 1 Ga and 1 Sr neighbours). Its energy is taken from the orbital that it empties, in the distorted cell with that orbital filled, since r²SCAN would spread it out, and moves with the valence-band top from r²SCAN to HSE06.", "At a charge of −1, it has 4 P at 2.77 Å, where Al had 4 P at 2.37 Å. At a charge of +1, with two unpaired electrons and 64% of the atoms' spin on two P and one Sr, it has 4 P at 2.81 to 2.86 Å, where Al had 4 P at 2.37 Å, and lies 0.5 Å off the site. At a charge of 0 the defect has the localised hole. 49% of its orbital is on one P, with 13% on one Sr nearby. The P's 2 bonds to Al, of 2.31 Å, lengthen by 0.05 Å, its bond to Ga, of 2.32 Å, lengthens by 0.05 Å, and its bond to Sr, of 2.76 Å, lengthens by 0.01 Å. The P moves 0.24 Å relative to those neighbours.", "These energies put the crystal 3 meV per atom above its competing phases of other formulas, which is within the functional's error, so it is taken as level with them, which narrows the chemical potentials' range or fixes them.", "At a charge of 0 the defect can capture an electron from the conduction-band bottom, which frees 1.47 eV. The atoms then move, by 4.0 amu^½ Å in mass-weighted distance, and give 0.22 eV to phonons, so the emission peaks at 1.25 eV. Of that relaxation, 0.03 eV is the correction for the cell's size, mostly for the ions' polarisation beyond it. The motion and its forces are only those within the cell. By the forces that set off that motion, the phonons' mean energy is 32 meV, and so the Huang–Rhys factor is 7.0. That makes the band 0.20 eV wide at half its height in the cold, and 0.27 eV at 300 K. The two states' parabolas cross 1.7 eV up, which is the classical barrier to capture without light. Any error in HSE06's gap passes into these energies. Stiff modes rule the phonons' mean energy, so the Huang–Rhys factor is a lower bound. In our tests of an earlier version of this method in GaN, emission peaks were 0.15 to 0.9 eV too low, or 4 to 26% of its gap.", "These numbers aren't settled, and are only for information. With the Fermi level at the valence-band top, the formation energy came out at 4.75 eV at a charge of +3. Counted from the valence-band top, the runs put the level (+1/0) at 0.26 eV.", "The supercell's shape and volume were held, and the strain around this Sr reaches its images, so the formation energies may be too high or too low.", "The charge 0 is stable by only 0.29 eV, which is within this method's error, so it may not be stable at all.", "The chemical potentials rest on energies at 0 K in r²SCAN, by our DFT code, of the elements, the host and any competing phases, each relaxed within its symmetry and searched for lower magnetic states in small cells. Those phases were picked from lists of known and predicted crystals by earlier calculations and learned potentials' estimates, so one may have been missed. Unmeasured cells that seem to be only the host with a little of the guest weren't counted."], "on HSE06": ["Our DFT code then relaxed the perfect cell and six of the defect's structures in HSE06, on the same lattice. The perfect cell's atoms hardly moved. The valence-band top and the gap of 2.31 eV are HSE06's by our DFT code for the crystal's own cell, whose atoms were relaxed likewise, but on a k-mesh and with its symmetry kept. That hardly changed the gap.", "At each structure's end our DFT code searched for a lower electronic state, with the net spin free. The atoms were held in that search, so it can miss a state that is lower only once they have moved. At a charge of +3 the state that counts is that search's, with opposed moments and no net spin, and lies 0.22 eV below the state with no net spin from which the search began, which is part of its gain on relaxing. At a charge of +2 the state that counts is that search's, with one unpaired electron, and lies 0.04 eV below the state with three unpaired electrons from which the search began, which is part of its gain on relaxing.", "With r²SCAN, VASP also relaxed the states that are stable or nearly so in a larger supercell, of 96 atoms whose images lie 13.4 Å apart, and corrected them likewise. That changed their energies by +0.10 eV at +1, +0.08 eV at 0 and +0.13 eV at −1. One more state was run in that cell, but at a charge of +2, a carrier that was held in the first cell didn't stay localised there by our test, which can be too strict, so its energy is less sure. HSE06 wasn't run in that cell, and its energies at those charges are given the same changes. Any other charge takes the change of the nearest one that was repeated without a trapped carrier, or of that one's earlier structure where the larger cell chose another. Where its own hole is spread and not trapped, that state takes the change of the one without it.", "As the Fermi level rises through the gap, the defect's charge goes from +1 to 0, then −1. (+1/0) lies 0.19 eV above the valence-band top and 2.11 eV below the conduction-band bottom. (0/−1) lies 0.68 eV above the valence-band top and 1.63 eV below the conduction-band bottom.", "Counting from the valence-band top, the study from r²SCAN's energies, in the same gap, has (+1/0) unsettled at 0.26 eV; (0/−1) at 0.83 eV. That study's energy at a charge of 0 isn't plain r²SCAN's, whose self-interaction tends to spread a carrier. The trapped hole's energy is taken from its orbital, as calculated in the same structure without that carrier.", "At a charge of −1, it has 4 P at 2.77 Å, where Al had 4 P at 2.37 Å. At a charge of 0, with one unpaired electron and 51% of the atoms' spin on one P, it has 4 P at 2.79 Å, where Al had 4 P at 2.37 Å, and lies 0.4 Å off the site, and one P atom has moved 0.8 Å away from the defect's site. At a charge of +1, with two unpaired electrons and 52% of the atoms' spin on two P, it has 4 P at 2.83 Å, where Al had 4 P at 2.37 Å, and lies 0.5 Å off the site, and 2 P atoms have moved 0.7 Å away from the defect's site.", "The defect's own relaxation in HSE06 gained 0.24 eV at +3, 0.04 eV at +2, 0.01 eV at +1, 0.01 eV at 0 and 0.00 eV at −1. With self-interaction taken out, the study in r²SCAN traps a hole 0.83 eV from the valence-band top, at a charge of 0. Methods can differ by half an eV or more on such a carrier, even on one structure.", "At a charge of 0 the defect can capture an electron from the conduction-band bottom, which frees 1.63 eV. The atoms then move, by 4.2 amu^½ Å in mass-weighted distance, and give 0.25 eV to phonons, so the emission peaks at 1.38 eV. Of that relaxation, 0.02 eV is the correction for the cell's size, mostly for the ions' polarisation beyond it. The motion and its forces are only those within the cell. By the forces that set off that motion, the phonons' mean energy is 33 meV. That makes the band 0.21 eV wide at half its height in the cold, and 0.28 eV at 300 K. The two states' parabolas cross 1.9 eV up, which is the classical barrier to capture without light. Any error in HSE06's gap passes into these energies. Stiff modes rule the phonons' mean energy, and far softer ones the atoms' motion, so that Huang–Rhys factor can't be trusted. This hybrid's light, as it's calculated here, wasn't checked against measurement.", "The search can miss holes that are trapped on separate anions, and the hybrid was given a further start for them only where its notes say so, on one choice of atoms. So a state with several holes may lie lower than any here, by some tenths of an eV or more, which would move or add levels on the valence band's side."], "on DD-RSH-CAM": ["Our DFT code then relaxed the perfect cell and six of the defect's structures in DD-RSH-CAM, on the same lattice. The perfect cell's atoms moved by up to 0.01 Å, which gained 0.01 eV, and the defect's structures were given the same moves beforehand. The valence-band top and the gap of 2.46 eV are DD-RSH-CAM's by our DFT code for the crystal's own cell, whose atoms were relaxed likewise, but on a k-mesh and with its symmetry kept. That widened the gap by 0.01 eV. DD-RSH-CAM's share of exact exchange falls from 100% at short range to 13% at long range, which is the inverse of the crystal's electronic permittivity, and is half way between at 0.4 Å.", "At each structure's end our DFT code searched for a lower electronic state, with the net spin free. The atoms were held in that search, so it can miss a state that is lower only once they have moved. At a charge of +3 the state that counts is that search's, with opposed moments and no net spin, and lies 0.19 eV below the state with no net spin from which the search began, which is part of its gain on relaxing. At a charge of +2 the state that counts is that search's, with one unpaired electron, and lies 0.04 eV below the state with three unpaired electrons from which the search began, which is part of its gain on relaxing.", "With r²SCAN, VASP also relaxed the states that are stable or nearly so in a larger supercell, of 96 atoms whose images lie 13.4 Å apart, and corrected them likewise. That changed their energies by +0.10 eV at +1, +0.08 eV at 0 and +0.13 eV at −1. One more state was run in that cell, but at a charge of +2, a carrier that was held in the first cell didn't stay localised there by our test, which can be too strict, so its energy is less sure. DD-RSH-CAM wasn't run in that cell, and its energies at those charges are given the same changes. Any other charge takes the change of the nearest one that was repeated without a trapped carrier, or of that one's earlier structure where the larger cell chose another. Where its own hole is spread and not trapped, that state takes the change of the one without it.", "As the Fermi level rises through the gap, the defect's charge goes from +1 to 0, then −1. (+1/0) lies 0.31 eV above the valence-band top and 2.15 eV below the conduction-band bottom. (0/−1) lies 0.80 eV above the valence-band top and 1.66 eV below the conduction-band bottom.", "Counting from the valence-band top, the study from r²SCAN's energies, in HSE06's gap of 2.3 eV, has (+1/0) unsettled at 0.26 eV; (0/−1) at 0.83 eV. That puts (0/−1) 1.47 eV below HSE06's conduction-band bottom. That study's energy at a charge of 0 isn't plain r²SCAN's, whose self-interaction tends to spread a carrier. The trapped hole's energy is taken from its orbital, as calculated in the same structure without that carrier.", "At a charge of −1, it has 4 P at 2.78 Å, where Al had 4 P at 2.37 Å. At a charge of 0, with one unpaired electron and 50% of the atoms' spin on one P, it has 4 P at 2.79 Å, where Al had 4 P at 2.37 Å, and lies 0.4 Å off the site, and one P atom has moved 0.8 Å away from the defect's site. At a charge of +1, with two unpaired electrons and 52% of the atoms' spin on two P, it has 4 P at 2.83 Å, where Al had 4 P at 2.37 Å, and lies 0.5 Å off the site, and 2 P atoms have moved 0.7 Å away from the defect's site.", "The defect's own relaxation in DD-RSH-CAM gained 0.21 eV at +3, 0.05 eV at +2, 0.01 eV at +1, 0.01 eV at 0 and 0.00 eV at −1. With self-interaction taken out, the study in r²SCAN traps a hole 0.83 eV from the valence-band top, at a charge of 0. Methods can differ by half an eV or more on such a carrier, even on one structure.", "At a charge of 0 the defect can capture an electron from the conduction-band bottom, which frees 1.66 eV. The atoms then move, by 4.3 amu^½ Å in mass-weighted distance, and give 0.24 eV to phonons, so the emission peaks at 1.42 eV. Of that relaxation, 0.03 eV is the correction for the cell's size, mostly for the ions' polarisation beyond it. The motion and its forces are only those within the cell. By the forces that set off that motion, the phonons' mean energy is 33 meV. That makes the band 0.21 eV wide at half its height in the cold, and 0.28 eV at 300 K. The two states' parabolas cross 2.1 eV up, which is the classical barrier to capture without light. Any error in DD-RSH-CAM's gap passes into these energies. Stiff modes rule the phonons' mean energy, and far softer ones the atoms' motion, so that Huang–Rhys factor can't be trusted. This hybrid's light, as it's calculated here, wasn't checked against measurement.", "The search can miss holes that are trapped on separate anions, and the hybrid was given a further start for them only where its notes say so, on one choice of atoms. So a state with several holes may lie lower than any here, by some tenths of an eV or more, which would move or add levels on the valence band's side."]}, "run_times": ["HSE06 single point, with a search for lower states, in our DFT code, 2 runs (48 atoms): 61 to 83 s each on 8 vCPUs (AMD EPYC, Intel Xeon).", "HSE06 relaxation, with a search for lower states, in our DFT code, 7 runs (48 atoms): 26 to 566 s each on 8 vCPUs (AMD EPYC, Intel Xeon).", "HSE06 band edges of the host in our DFT code (8 atoms): 6 s on 16 vCPUs (AMD EPYC).", "HSE06 relaxation of the host's own cell in our DFT code (8 atoms): 13 s on 8 vCPUs (AMD EPYC).", "HSE06 band edges of the host in our DFT code (8 atoms): 11 s on 8 vCPUs (AMD EPYC).", "DD-RSH-CAM single point, with a search for lower states, in our DFT code, 2 runs (48 atoms): 70 to 100 s each on 8 vCPUs (AMD EPYC, Intel Xeon).", "DD-RSH-CAM relaxation, with a search for lower states, in our DFT code, 7 runs (48 atoms): 40 to 714 s each on 8 vCPUs (AMD EPYC, Intel Xeon).", "DD-RSH-CAM band edges of the host in our DFT code (8 atoms): 5 s on 16 vCPUs (AMD EPYC).", "DD-RSH-CAM relaxation of the host's own cell in our DFT code (8 atoms): 17 s on 8 vCPUs (AMD EPYC).", "DD-RSH-CAM band edges of the host in our DFT code (8 atoms): 25 s on 8 vCPUs (Intel Xeon).", "HSE06 single point of a reference in our DFT code, 2 runs (1 atoms): 11 to 14 s each on 8 vCPUs (AMD EPYC, Intel Xeon).", "r²SCAN single point, with a search for lower states, in our DFT code, 4 runs (48 atoms): 26 to 63 s each on 8 vCPUs (AMD EPYC, Intel Xeon).", "r²SCAN single point of a reference in our DFT code, 2 runs (1 atoms): 6 to 7 s each on 8 vCPUs (Intel Xeon)."]}